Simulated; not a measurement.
{"formula": "Pb2ZrTiO6", "space_group": "R3m", "property": "point defect", "of": {"defect": "F on O's site", "site": ["O", "9b", 0.1667, 0.8333, 0.2936]}, "method": {"name": "r²SCAN supercell at one k-point, searched from several starting structures in PBEsol, corrected for its size, and set against HSE06's band edges, with the energies of the states that are stable or nearly so from a larger supercell of 130 atoms", "program": "VASP 6.6.1, with our DFT code for the band edges and the permittivity, and pydefect 0.10.1 for the correction", "known_error": "Twenty donors' levels were 0.15 eV from measured ones on average, but the seven deeper than 0.1 eV were 0.4 off and the worst 1.4; formation energies were 0.5 eV off for Schottky and Frenkel pairs, nearly all in halides, and a like calculation of neutral oxygen vacancies was 0.8 eV off; those tests had no larger supercell."}, "notes": ["The remaining notes are on the crystal's structure and ground state.", "In a wide-gap oxide of Ti, V, Nb, Ta, Mo or W, the gap in r²SCAN is typically 0 to 15% below the measured edge of absorption, by our tests."], "caution": "Some of these results are doubtful; see the notes after them.", "structure": {"cell": {"a": 5.735, "c": 14.245}, "sites": [["Pb", "3a", 0, 0, 0], ["Pb", "3a", 0, 0, 0.4975], ["Zr", "3a", 0, 0, 0.7296], ["Ti", "3a", 0, 0, 0.2297], ["O", "9b", 0.1667, 0.8333, 0.2936], ["O", "9b", 0.1768, 0.8232, 0.7987]], "relaxed_in": "r²SCAN", "starting_structure": "a calculated one from the Materials Project"}, "values": {"host_band_gap_eV": 3.88, "stable_charges": [1, 0], "further_charges_may_be_stable": true, "transition_levels": [{"charges": "+1/0", "above_valence_band_eV": 3.25, "below_conduction_band_eV": 0.63, "kind": "electron localised at the defect"}], "formation_energy_with_fermi_level_at_valence_band_top_eV": {"+1": -2.0, "0": 1.26}, "formation_energy_with_fermi_level_in_mid_gap_eV": -0.06, "growth_for_these_energies": {"favours_the_defect": "most", "chemical_potentials_from_elements_at_0_K_eV": {"F": -3.87, "O": -2.5}, "in_equilibrium_with": ["the phases into which the crystal would decompose, in its place", "elemental Pb", "solid ZrO₂ from the Materials Project", "solid PbTiO₃ from the Materials Project", "solid Pb₂OF₂ from the Materials Project"]}, "unpaired_electrons": {"+1": 0, "0": 1}, "capture_of_a_carrier": {"charge_before": 0, "captures": "hole", "zero_phonon_line_eV": 3.26, "relaxation_energy_eV": 0.8, "mean_phonon_energy_meV": 79, "huang_rhys_factor": null, "classical_barrier_to_nonradiative_capture_eV": 1.87, "emission_peak_if_radiative_eV": 2.45, "emission_width_at_300_K_eV": 0.62}}, "ground_state": {"method": "r²SCAN", "program": "our DFT code", "energy_above_hull_meV_per_atom": 31, "magnetic_order": "none"}, "notes_on_the_results": {"notes": ["Charges from +1 to −1 were calculated, in a supercell of 60 atoms whose images lie 10.0 Å apart. There, at one mean-value k-point, away from Γ, VASP relaxed 17 defect structures with PBEsol, and then, with r²SCAN, the best at each charge that the defect held. A relaxation stops, often at its first step in the second functional, once it is predicted to gain under 4 meV more in the first or 8 meV in the second, and that gain is counted. One that runs out of steps may have up to 50 meV left. The size correction (after Kumagai and Oba) uses a static permittivity of 30 to 171 by axis. Each of two sites of O had its own search through the charges. The numbers here are for the site O1, on which the defect costs least in r²SCAN, to within 0.05 eV, at a charge of 0.", "Aligned by the mean electrostatic potential, HSE06's valence-band top lies 0.43 eV below r²SCAN's, and its conduction-band bottom 0.46 eV above r²SCAN's, whose gap is 2.99 eV with the supercell's settings. These values leave out spin–orbit coupling, which narrows the ground state's gap by 0.04 eV. Unless it is said below, a deep level stays put while those edges move, so its depth changes by that edge's shift.", "With r²SCAN, VASP also relaxed the states that are stable or nearly so in a larger supercell, of 130 atoms whose images lie 12.8 Å apart, and corrected them likewise. That changed their energies by +0.02 eV at +1 and +0.01 eV at 0 with the electron trapped. The results include those changes, while the structures, the relaxation that follows a capture and any other state's energy are the first cell's. Counting from the valence-band top, the first cell alone gave (+1/0) at 3.27 eV.", "At the level (+1/0) the electron is localised on a single Ti (one with 1 F and 5 O neighbours). Its energy is taken from the orbital that it fills, in the distorted cell with that orbital empty, since r²SCAN would spread it out, and moves with the conduction-band bottom from r²SCAN to HSE06. It isn't known whether the defect can turn negative, since no starting structure put a second electron into the first one's distortion.", "At a charge of +1, it has 1 Ti at 2.12 Å and 1 Zr at 2.26 Å, where O had 1 Ti at 1.89 Å and 1 Zr at 2.21 Å. At a charge of 0 the defect has the localised electron. 85% of its orbital is on one Ti. The Ti's 5 bonds to O, of 1.86 to 2.05 Å, lengthen by between 0.00 and 0.14 Å, and its bond to F, of 2.12 Å, shortens by 0.04 Å.", "These energies put the crystal 31 meV per atom above its competing phases of other formulas, so it is taken as level with them, which narrows the chemical potentials' range or fixes them.", "At a charge of 0 the defect can capture a hole from the valence-band top, which frees 3.26 eV. The atoms then move, by 3.8 amu^½ Å in mass-weighted distance, and give 0.80 eV to phonons, so the emission peaks at 2.45 eV. Of that relaxation, 0.30 eV is the correction for the cell's size, mostly for the ions' polarisation beyond it. The motion and its forces are only those within the cell. By the forces that set off that motion, the phonons' mean energy is 79 meV, and so the Huang–Rhys factor is 10. That makes the band 0.59 eV wide at half its height in the cold, and 0.62 eV at 300 K. The two states' parabolas cross 1.9 eV up, which is the classical barrier to capture without light. Any error in HSE06's gap passes into these energies. Stiff modes rule the phonons' mean energy, and far softer ones the atoms' motion, so that Huang–Rhys factor can't be trusted. In our tests in GaN, this method's emission peaks were 0.15 to 0.9 eV too low.", "The levels on the other site are only for information, and are from r²SCAN's energies in the first supercell, counted from HSE06's valence-band top. On O2 it costs 0.05 eV less in mid-gap, and has (+1/0) at 3.39 eV.", "By this method an electron also traps itself in the perfect crystal, by 0.39 eV, so no more than the rest of its depth binds it to the defect.", "F₂ and O₂ are taken as no richer than at 1000 K and 1 bar, and all else is at 0 K. With the Fermi level less than 2.00 eV above the valence-band top its energy is below zero, so it would form until it had pushed the Fermi level back.", "Only the nearest neighbours are listed, so longer bonds may be left out. An element's sites are numbered in the order in which the structure lists them. In such a compound of Pb and Ti, HSE06's gap may be too wide as well as too narrow, and the levels' depths err with it. The edges' error also passes into the formation energies of charged states, and of those with a shallow or localised carrier.", "The remaining notes are on the crystal's structure and ground state.", "Another structure of this formula, one from the Materials Project in space group P4mm, lies 10 meV per atom below the crystal."]}, "run_times": {"this_property": ["Our DFT code, r²SCAN single point (10 atoms, 4×4×4 k-mesh): 6 s on 4 vCPUs (AMD EPYC).", "Our DFT code, HSE06 single point with band energies (10 atoms, 50 k-points, bands at 3 k-points): 34 s on 16 vCPUs (AMD EPYC).", "Our DFT code, r²SCAN single point with band energies (10 atoms, 5×5×5 k-mesh, bands at 4 k-points): 7 s on 4 vCPUs (AMD EPYC).", "Our DFT code, r²SCAN DFPT Γ-point phonons, permittivity and Born charges with their ground state (10 atoms, 4×4×4 k-mesh, 4×4×4 k-mesh for the density and further k-points of its own for the field's response): 17 s on 16 vCPUs (AMD EPYC).", "Our DFT code, r²SCAN DFPT Γ-point phonons with their ground state (10 atoms, 320 k-points): 36 s on 16 vCPUs (AMD EPYC).", "pydefect, finite-size charge corrections, 23 runs: 2 to 5 s each on 4 vCPUs, summing to 68 s.", "Its runs, timed or not, include those on the perfect crystal, and any on an element, but not those behind its hull of competing phases."]}}